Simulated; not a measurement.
{"formula": "MoTe2", "space_group": "P-6m2", "property": "point defect", "of": {"defect": "interstitial H"}, "method": {"name": "HSE06 supercell at one k-point, with the atoms held where r²SCAN+rVV10 left them after a search in PBEsol, and corrected for its size", "program": "VASP 6.6.1, with our DFT code for the band gap and the permittivities, and pydefect 0.10.1 for the correction", "known_error": "This sort of defect wasn't checked systematically, but donors' levels deeper than 0.1 eV were 0.3 eV from measured ones on average, and anion vacancies' 0.5 eV."}, "notes": ["Charges from +1 to −1 were calculated, in a supercell of 81 atoms whose images lie 10.6 Å apart. There, at one mean-value k-point, away from Γ, VASP relaxed 13 defect structures with PBEsol, and then, with r²SCAN+rVV10, the best at each charge that the defect held. A relaxation stops, often at its first step in the second functional, once it is predicted to gain under 4 meV more in the first or 8 meV in the second, and that gain is counted. One that runs out of steps may have up to 50 meV left. The size correction (after Kumagai and Oba) uses a static permittivity of 7.2 to 19.6 by axis.", "Only its likeliest places were calculated, so a lower one may have been missed. Only the nearest neighbours are listed, so longer bonds may be left out.", "The remaining notes are on the crystal's structure and ground state.", "Without spin–orbit coupling, a narrow gap in r²SCAN+rVV10 of a compound of Sb, Te, Hg or Tl can be too wide as well as too narrow."], "structure": {"cell": {"a": 3.54, "c": 22.015}, "sites": [["Mo", "1a", 0, 0, 0], ["Mo", "2h", "1/3", "2/3", 0.3222], ["Te", "2g", 0, 0, 0.2406], ["Te", "2g", 0, 0, 0.4037], ["Te", "2h", "1/3", "2/3", 0.0815]], "relaxed_in": "r²SCAN+rVV10", "starting_structure": "a calculated one from the Alexandria database"}, "values": {"host_band_gap_eV": 1.28, "stable_charges": [1, 0], "transition_levels": [{"charges": "+1/0", "above_valence_band_eV": 0.89, "below_conduction_band_eV": 0.38}]}, "ground_state": {"method": "r²SCAN+rVV10", "program": "our DFT code", "energy_above_hull_meV_per_atom": 11, "magnetic_order": "none"}, "notes_on_the_results": {"notes": ["VASP then ran HSE06 on four of the defect's structures and on the perfect cell, with the atoms held. Those are the states that were stable in r²SCAN or might become so, and the hybrid hasn't tested any other charge. The valence-band top is the perfect cell's highest level, moved by r²SCAN's step from its k-point to the true top, and the gap of 1.3 eV is HSE06's by our DFT code. These values leave out spin–orbit coupling, which narrows the ground state's gap by 0.02 eV.", "As the Fermi level rises through the gap, the defect's charge goes from +1 to 0. (+1/0) lies 0.89 eV above the valence-band top and 0.38 eV below the conduction-band bottom. No negative state was found to be stable in the gap (though the crossing (0/−1) lies only 0.27 eV inside the conduction band).", "Counting from the valence-band top, the study from r²SCAN+rVV10's energies, in the same gap, has (+1/0) at 0.99 eV; (0/−1) at 1.27 eV.", "At a charge of +1, it has 3 Mo at 1.98 to 2.02 Å. At a charge of 0, with one unpaired electron and 74% of the atoms' spin on four Mo, it has 3 Mo at 1.96 to 2.02 Å.", "The remaining notes are on the crystal's structure and ground state.", "The crystal lies 11 meV per atom above another structure of this formula, a measured one (COD 9009147) in space group P6_3/mmc."]}, "run_times": {"this_property": ["Our DFT code, r²SCAN single point, 2 runs (9 atoms): 6 s (49 k-points) and 12 s (242 k-points) on 4 vCPUs (AMD EPYC).", "Our DFT code, r²SCAN single point with band energies, 3 runs (9 atoms): from 11 s (128 k-points, bands at 4 k-points) to 22 s (162 k-points, bands at 75 k-points) on 4 vCPUs (AMD EPYC), summing to 47 s.", "Our DFT code, HSE06 single point with band energies (9 atoms, 128 k-points, bands at 3 k-points): 1.9 min on 16 vCPUs (AMD EPYC).", "Our DFT code, HSE06 single point (9 atoms, 128 k-points): 57 s on 16 vCPUs (AMD EPYC).", "Our DFT code, r²SCAN DFPT Γ-point phonons, permittivity and Born charges with their ground state (9 atoms, 162 k-points, further k-points of its own for the field's response): 67 s on 16 vCPUs (AMD EPYC).", "pydefect, finite-size charge corrections, 20 runs: 2 to 7 s each on 4 vCPUs, summing to 72 s.", "Its runs, timed or not, include those on the perfect crystal, and the semilocal search for the defect's structures."]}}